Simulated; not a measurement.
{"formula": "HgGeBr2", "space_group": "R3m", "property": "spin–orbit splittings at the band edges", "method": {"name": "r²SCAN with spin–orbit coupling", "program": "dft", "known_error": "In our tests on 11 semiconductors with no atom heavier than tellurium, r²SCAN's split-off energies were typically 5% under the measured ones (in Carrier and Wei, arXiv:cond-mat/0403409), while its gaps are usually too narrow, and its spin splittings have had only one test against measurement (Sakano et al., arXiv:1205.3005)."}, "notes": ["The bands, and so the gap, were made self-consistent with spin–orbit coupling, with no atom moved.", "Coordinates of k are in the reciprocal axes of the conventional cell.", "The remaining notes are on the crystal's structure and ground state.", "The gap of a halide in r²SCAN+rVV10 is typically 25 to 35% too narrow, by our tests."], "caution": "The crystal's structure or ground state is in some doubt; see the notes after the results.", "structure": {"cell": {"a": 3.91, "c": 27.828}, "sites": [["Hg", "3a", 0, 0, 0], ["Ge", "3a", 0, 0, 0.1669], ["Br", "3a", 0, 0, 0.5598], ["Br", "3a", 0, 0, 0.774]], "relaxed_in": "r²SCAN+rVV10", "starting_structure": "a calculated one from the Alexandria database"}, "values": {"r²SCAN_gap_without_the_coupling_eV": 1.83, "r²SCAN_gap_with_the_coupling_eV": 1.8, "valence_top_at": "near k = (0.37, 0.26, 0.5)", "conduction_bottom_at": "Γ", "valence_spin_splitting_meV": 27, "conduction_spin_splitting_meV": 0, "conduction_spin_splitting_coefficient_α_eV_Å": "under 0.05"}, "ground_state": {"method": "r²SCAN+rVV10", "program": "dft", "energy_above_hull_meV_per_atom": 122, "magnetic_order": "none"}, "notes_on_the_results": {"notes": ["Without the coupling, neither edge is a threefold level that lies clear of the other bands, so no split-off energy is given.", "Spins at the valence edge: the band's two branches lie 27 meV apart. The edge is a valley away from the k-points at which time reversal makes them meet, so it has no linear coefficient. Of such points the band comes nearest to the edge at the zone-boundary point k = (0.5, 0, 0.5), 238 meV lower, near which its branches part by 2αk, with α of 0.17 eV Å along [1 0 −3], 0.10 along [0 1 0], and next to nothing at right angles to both.", "Spins at the conduction edge: the band's two branches lie within 1 meV of each other. Near Γ they have no splitting that is linear in k, or one with a coefficient under 0.05 eV Å.", "The remaining notes are on the crystal's structure and ground state.", "The crystal's strongest bonds, judged by their lengths, formed layers before its relaxation, and now form a three-dimensional network."]}, "run_times": {"this_property": ["r²SCAN single point, 2 runs (4 atoms): 7 s (100 k-points) and 11 s (432 k-points) on 4 vCPUs (Intel Xeon).", "r²SCAN single point with band energies, 2 runs (4 atoms, 100 k-points): 9 s (bands at 61 k-points) and 9 s (bands at 18 k-points) on 4 vCPUs (Intel Xeon).", "r²SCAN+SOC single point with band energies (4 atoms, 100 k-points, with a search for the band edges over many further k-points): 8 s on 16 vCPUs (AMD EPYC).", "Together these used 4.5 vCPU-minutes."]}}